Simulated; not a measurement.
{"formula": "TiRuAl", "space_group": "Cmcm", "property": "plasma frequency and Fermi velocity", "method": {"name": "r²SCAN", "program": "The DFT code and BoltzTraP2 26.3.1", "known_error": "In our tests on 28 metals, its plasma frequencies missed the measured ones by 13% in the median and were mostly too high, most of all in the magnets Fe and FeSn, at 1.7 and 2.6 times the measured."}, "notes": ["BoltzTraP2 interpolated the bands from 963 irreducible k-points. The sums over the Fermi surface are at 300 K, without spin–orbit coupling. The plasma frequency is Drude's, unscreened. All electrons are taken to have one mean free path λ, which isn't calculated. Correlations that make electrons heavier are left out."], "structure": {"cell": {"a": 4.372, "b": 9.261, "c": 4.347}, "sites": [["Ti", "4c", 0, 0.1012, 0.25], ["Ru", "4c", 0, 0.7495, 0.25], ["Al", "4c", 0, 0.4107, 0.25]], "relaxed_in": "r²SCAN", "starting_structure": "a calculated one from the Alexandria database"}, "values": {"plasma_frequency_eV": 3.59, "rms_fermi_velocity_1e5_m_per_s": 3.53, "resistivity_times_mean_free_path_1e-16_ohm_m2": 14.5, "lowest_plasma_frequency_eV": 2.86, "highest_plasma_frequency_eV": 4.16, "resistivity_times_mean_free_path_along_best_axis_1e-16_ohm_m2": 11.8, "resistivity_times_mean_free_path_along_worst_axis_1e-16_ohm_m2": 23.3}, "ground_state": {"method": "r²SCAN", "program": "dft", "energy_above_hull_meV_per_atom": 76, "magnetic_order": "none"}, "notes_on_the_results": {"notes": ["The plasma frequency is 4.16 eV along a, 3.62 along c and 2.86 along b, with a root mean square of 3.59. On their own k-mesh, these sums have 0.58 states per eV and atom at the Fermi level.", "The resistivity times λ is 11.8 × 10⁻¹⁶ Ω m² along a, 12.5 along c and 23.3 along b, with a harmonic mean of 14.5."]}, "run_times": {"this_property": ["r²SCAN single point with band energies, 3 runs (6 atoms, 504 k-points): from 19 s (bands at 150 k-points) to 31 s (bands at 320 k-points) on 4 vCPUs (Intel Xeon), summing to 72 s.", "r²SCAN single point with band energies, 2 runs (6 atoms, 504 k-points): 6 s (bands at 385 k-points) and 7 s (bands at 963 k-points) on 16 vCPUs (AMD EPYC).", "BoltzTraP2, band interpolation and Boltzmann transport, 3 runs (6 atoms): from 3 s (4 bands, 150 irreducible k-points) to 6 s (5 bands, 963 irreducible k-points) on 4 vCPUs (AMD EPYC), summing to 13 s.", "Together these used 9.1 vCPU-minutes."]}}